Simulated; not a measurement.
{"formula": "La2YGa4", "space_group": "Immm", "property": "orbital make-up of the electronic states", "method": {"name": "r²SCAN, with Löwdin's projections of the states", "program": "our DFT code", "known_error": "In our tests on 61 crystals, our DFT code and VASP agreed within 0.05 eV on a centre and 1 point on a share nine times in ten, but another choice of orbitals often changes a share by 10 to 60% of itself, and typically moves a centre by 0.1 eV, or by 0.3 for an early metal's d and 0.7 for a metal's p."}, "notes": ["Our DFT code projects the states on free atoms' orbitals, made orthogonal by Löwdin's method, and our own script averages over energy, so counts and shares are approximate.", "A shell's centre is the mean energy of the middle 80% of its filled states, over all its element's atoms, and its marks are the means around their 10% and 90% points. Its count includes its share of the bonds, so a formally empty shell has one too.", "Energies are from the Fermi level, and states are counted down to −12 eV, or −17 for La 5d, Y 4d, Ga 4s and Ga 4p. A shell may have gaps between its marks, so its centre is a mean and needn't be a level. Weight in a distant band can pull a mark far out, and the centre too.", "Densities of states are of both spins, and are converged to about 5%, except beside narrow peaks and in dips. Those at the Fermi level are averaged over about 0.1 eV, so beside a steep edge they take in its tail.", "The rest of the states lies in shells that aren't named, such as most elements' outer s, or in no orbital, as between the atoms. Most metals' empty p shells aren't projected on, so their neighbours' counts and shares take in part of that weight.", "The d shells of La and Y are wide enough to take in part of the neighbours' states, so their weight in the filled states and at the Fermi level can be too high.", "The f shell of La is empty in the free atom, so its count is mixed in from other states, and its weight in the filled states and at the Fermi level depends much on the projection."], "caution": "The crystal's structure or ground state is in some doubt; see the notes after the results.", "structure": {"cell": {"a": 4.197, "b": 4.365, "c": 19.144}, "sites": [["La", "4i", 0, 0, 0.1851], ["Y", "2b", 0, 0.5, 0.5], ["Ga", "4i", 0, 0, 0.366], ["Ga", "4j", 0.5, 0, 0.4371]], "relaxed_in": "r²SCAN", "starting_structure": "a calculated one from the Alexandria database"}, "values": {"filled_shells": {"La 5d": {"electrons_per_atom": 2.1, "centre_eV": -1.47, "lower_mark_eV": -5.4, "upper_mark_eV": -0.2}, "La 4f": {"electrons_per_atom": 0.1, "centre_eV": -1.07, "lower_mark_eV": -3.8, "upper_mark_eV": -0.2}, "Y 4d": {"electrons_per_atom": 1.8, "centre_eV": -1.69, "lower_mark_eV": -6.6, "upper_mark_eV": -0.2}, "Ga 4s": {"electrons_per_atom": 1.0, "centre_eV": -6.39, "lower_mark_eV": -8.6, "upper_mark_eV": -2.9}, "Ga 4p": {"electrons_per_atom": 2.3, "centre_eV": -2.16, "lower_mark_eV": -6.5, "upper_mark_eV": -0.5}}, "states_at_the_fermi_level_per_eV_per_atom": 0.7, "mean_states_per_eV_per_atom_in_ranges_from_the_fermi_level": {"−1.5 to 0 eV": 0.8, "−0.3 to 0 eV": 0.68, "0 to 0.3 eV": 0.57, "0 to 1.5 eV": 0.5}, "shares_at_the_fermi_level_percent": {"La 5d": 47, "Ga 4p": 26, "Y 4d": 17, "La 4f": 3, "Ga 4s": 1, "the rest": 6}, "states_at_the_fermi_level_per_eV_per_atom_of_its_element": {"La 5d": 1.14, "La 4f": 0.081, "Y 4d": 0.83, "Ga 4s": 0.014, "Ga 4p": 0.32}}, "ground_state": {"method": "r²SCAN", "program": "our DFT code", "energy_above_hull_meV_per_atom": 53, "magnetic_order": "ferromagnetic", "kind_of_order_is_decided_in_this_method": false}, "notes_on_the_results": {"notes": ["Within 1.5 eV of the Fermi level the density of states, per eV and atom and averaged over about 0.1 eV, is highest (1.07) at −0.70 eV. It stays above half of that from −2.08 to +0.18 eV, which reaches beyond those 1.5 eV. Within 1.5 eV of the Fermi level it is lowest (0.34) at +1.30 eV.", "The remaining notes are on the crystal's structure and ground state.", "The magnetic order is undecided, since a rougher run with opposed spins, which are slight within the atomic spheres, ended near or below parallel spins and wasn't followed up. DFT often gives a metal weak moments that the real one lacks, so this one's may not be real."]}, "run_times": {"this_property": ["Our DFT code, r²SCAN single point with density of states, 2 runs (7 atoms, 9×9×9 k-mesh, 16×16×16 k-mesh for the density of states, spin-polarised): 86 s to 1.9 min each on 16 vCPUs (AMD EPYC)."]}}